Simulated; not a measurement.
{"formula": "ScGa2Ge", "space_group": "P4/mmm", "property": "orbital make-up of the electronic states", "method": {"name": "r²SCAN, with Löwdin's projections of the states", "program": "our DFT code", "known_error": "In our tests on 61 crystals, our DFT code and VASP agreed within 0.05 eV on a centre and 1 point on a share nine times in ten, but another choice of orbitals often changes a share by 10 to 60% of itself, and typically moves a centre by 0.1 eV, or by 0.3 for an early metal's d and 0.7 for a metal's p."}, "notes": ["Our DFT code projects the states on free atoms' orbitals, made orthogonal by Löwdin's method, and our own script averages over energy, so counts and shares are approximate.", "A shell's centre is the mean energy of the middle 80% of its filled states, over all its element's atoms, and its marks are the means around their 10% and 90% points. Its count includes its share of the bonds, so a formally empty shell has one too.", "Energies are from the Fermi level, and states are counted down to −17 eV. A shell may have gaps between its marks, so its centre is a mean and needn't be a level. Weight in a distant band can pull a mark far out, and the centre too.", "Densities of states are of both spins, and are converged to about 5%, except beside narrow peaks and in dips. Those at the Fermi level are averaged over about 0.1 eV, so beside a steep edge they take in its tail.", "The rest of the states lies in shells that aren't named, such as most elements' outer s, or in no orbital, as between the atoms. Most metals' empty p shells aren't projected on, so their neighbours' counts and shares take in part of that weight.", "The d shell of Sc is wide enough to take in part of the neighbours' states, so its weight in the filled states and at the Fermi level can be too high."], "structure": {"cell": {"a": 4.002, "c": 4.333}, "sites": [["Sc", "1a", 0, 0, 0], ["Ga", "2e", 0, 0.5, 0.5], ["Ge", "1c", 0.5, 0.5, 0]], "relaxed_in": "r²SCAN", "starting_structure": "a calculated one from the Alexandria database"}, "values": {"filled_shells": {"Sc 3d": {"electrons_per_atom": 2.1, "centre_eV": -2.58, "lower_mark_eV": -7.0, "upper_mark_eV": -0.5}, "Ga 4s": {"electrons_per_atom": 1.2, "centre_eV": -6.33, "lower_mark_eV": -10.5, "upper_mark_eV": -1.7}, "Ga 4p": {"electrons_per_atom": 2.0, "centre_eV": -4.15, "lower_mark_eV": -9.8, "upper_mark_eV": -0.8}, "Ge 4s": {"electrons_per_atom": 1.4, "centre_eV": -8.33, "lower_mark_eV": -11.1, "upper_mark_eV": -2.4}, "Ge 4p": {"electrons_per_atom": 2.6, "centre_eV": -3.68, "lower_mark_eV": -7.8, "upper_mark_eV": -1.2}}, "states_at_the_fermi_level_per_eV_per_atom": 0.36, "mean_states_per_eV_per_atom_in_ranges_from_the_fermi_level": {"−1.5 to 0 eV": 0.36, "−0.3 to 0 eV": 0.34, "0 to 0.3 eV": 0.39, "0 to 1.5 eV": 0.46}, "shares_at_the_fermi_level_percent": {"Ga 4p": 34, "Sc 3d": 32, "Ge 4p": 15, "Ga 4s": 10, "Ge 4s": 5, "the rest": 4}, "states_at_the_fermi_level_per_eV_per_atom_of_its_element": {"Sc 3d": 0.46, "Ga 4s": 0.072, "Ga 4p": 0.24, "Ge 4s": 0.073, "Ge 4p": 0.21}}, "ground_state": {"method": "r²SCAN", "program": "our DFT code", "energy_above_hull_meV_per_atom": 61, "magnetic_order": "none"}, "notes_on_the_results": {"notes": ["Within 1.5 eV of the Fermi level the density of states, per eV and atom and averaged over about 0.1 eV, is highest (0.66) at +1.30 eV. Within 1.5 eV of the Fermi level it is lowest (0.31) at −0.30 eV."]}, "run_times": {"this_property": ["Our DFT code, r²SCAN single point with density of states (4 atoms, 648 k-points, 3,840-point k-mesh for the density of states): 10 s on 4 vCPUs (AMD EPYC)."]}}